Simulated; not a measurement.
{"formula": "ScHf2NbCo8", "space_group": "R3m", "property": "orbital make-up of the electronic states", "method": {"name": "r²SCAN, with Löwdin's projections of the states", "program": "our DFT code", "known_error": "In our tests on 61 crystals, our DFT code and VASP agreed within 0.05 eV on a centre and 1 point on a share nine times in ten, but another choice of orbitals often changes a share by 10 to 60% of itself, and typically moves a centre by 0.1 eV, or by 0.3 for an early metal's d and 0.7 for a metal's p."}, "notes": ["Our DFT code projects the states on free atoms' orbitals, made orthogonal by Löwdin's method, and our own script averages over energy, so counts and shares are approximate.", "A shell's centre is the mean energy of the middle 80% of its filled states, over all its element's atoms, and its marks are the means around their 10% and 90% points. Its count includes its share of the bonds, so a formally empty shell has one too.", "Energies are from the Fermi level, and states are counted down to −12 eV, or −17 for Sc 3d, Hf 5d and Nb 4d. A shell may have gaps between its marks, so its centre is a mean and needn't be a level. Weight in a distant band can pull a mark far out, and the centre too.", "Densities of states are of both spins, and are converged to about 5%, except beside narrow peaks and in dips. Those at the Fermi level are averaged over about 0.1 eV, so beside a steep edge they take in its tail.", "The rest of the states lies in shells that aren't named, such as most elements' outer s, or in no orbital, as between the atoms. Most metals' empty p shells aren't projected on, so their neighbours' counts and shares take in part of that weight.", "The d shell of Sc is wide enough to take in part of the neighbours' states, so its weight in the filled states and at the Fermi level can be too high.", "These states are calculated without spin–orbit coupling, which would split Hf 5d.", "The remaining notes are on the crystal's structure and ground state.", "r²SCAN puts the magnetic metals Cr, Fe and Co too low in energy beside many of their compounds, so one that has been made can seem unstable, most of all where that element is among its competing phases.", "r²SCAN can give a metal moments that are too large, or that the real one lacks, and can choose the wrong order."], "values": {"filled_shells": {"Sc 3d": {"electrons_per_atom": 2.0, "centre_eV": -2.34, "lower_mark_eV": -4.7, "upper_mark_eV": -0.5}, "Hf 5d": {"electrons_per_atom": 3.2, "centre_eV": -2.76, "lower_mark_eV": -5.0, "upper_mark_eV": -0.7}, "Nb 4d": {"electrons_per_atom": 4.4, "centre_eV": -2.62, "lower_mark_eV": -4.9, "upper_mark_eV": -0.4}, "Co 3d": {"electrons_per_atom": 7.8, "centre_eV": -2.54, "lower_mark_eV": -4.3, "upper_mark_eV": -0.8}}, "states_at_the_fermi_level_per_eV_per_atom": 0.7, "mean_states_per_eV_per_atom_in_ranges_from_the_fermi_level": {"−1.5 to 0 eV": 0.93, "−0.3 to 0 eV": 0.89, "0 to 0.3 eV": 0.68, "0 to 1.5 eV": 1.19}, "shares_at_the_fermi_level_percent": {"Co 3d": 51, "Nb 4d": 20, "Hf 5d": 13, "Sc 3d": 4, "the rest": 13}, "states_at_the_fermi_level_per_eV_per_atom_of_its_element": {"Sc 3d": 0.33, "Hf 5d": 0.54, "Nb 4d": 1.64, "Co 3d": 0.54}}, "structure": {"cell": {"a": 4.849, "c": 23.739}, "sites": [["Sc", "3a", 0, 0, 0], ["Hf", "3a", 0, 0, 0.375], ["Hf", "3a", 0, 0, 0.5018], ["Nb", "3a", 0, 0, 0.876], ["Co", "3a", 0, 0, 0.1885], ["Co", "3a", 0, 0, 0.6885], ["Co", "9b", 0.1663, 0.8337, 0.7726], ["Co", "9b", 0.1674, 0.8326, 0.2709]], "relaxed_in": "r²SCAN", "starting_structure": "a calculated one, made by putting other elements into a structure from the Materials Project or the Crystallography Open Database and relaxing it with the learned potential PET-OMat"}, "ground_state": {"method": "r²SCAN", "program": "our DFT code", "energy_above_hull_meV_per_atom": 43, "magnetic_order": "ferromagnetic"}, "notes_on_the_results": {"notes": ["Within 1.5 eV of the Fermi level the density of states, per eV and atom and averaged over about 0.1 eV, is highest (1.76) at +0.80 eV. It stays above half of that from +0.28 to +1.13 eV. Within 1.5 eV of the Fermi level it is lowest (0.66) at −0.80 eV."]}, "run_times": {"this_property": ["Our DFT code, r²SCAN single point with density of states (12 atoms, 405 k-points, 2,601-point k-mesh for the density of states, spin-polarised): 13 min on 16 vCPUs (Intel Xeon)."]}}